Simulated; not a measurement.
{"material": "amorphous Tm₀.₇La₀.₃O₁.₅ on GaN", "family": "amorphous insulators on GaN and silicon carbide", "design": {"channel": "GaN", "host": "Tm", "guest": "La", "share": 0.3, "nitrogen": 0}, "what": "one periodic stack of amorphous Tm₀.₇La₀.₃O₁.₅ and GaN(0001), with two interfaces", "formula": "Ga120La12Tm28H18N120O69", "method": "Quenched from the melt with the learned potential PET-MAD, and partly relaxed in r²SCAN (our DFT code) with the channel's inner planes held. The barriers use this stack's line-up, HSE06 edges for the channel, and dielectric-dependent PBE0 edges for the vibrating glass. The channel is two mirrored halves, whose backs are capped with hydrogen and face each other across a gap.", "check_against_measurements": {"summary": "Barriers for holes were compared with 18 photoemission values from three groups, mostly of simple oxides on GaN. A change of insulator within one group's values was 0.63 eV off, against 1.03 eV for predicting no change, but among the metal oxides alone it was hardly better than predicting no change. Barriers for electrons failed the same check (1.6 eV off, no better than no change), and oxynitrides, the interface's own dipole and the other properties are unchecked.", "properties": {"barrier for holes": {"bar": "missed, with an error in a change of 0.63 eV, where 0.5 was allowed and predicting no change gives 1.03", "least_change_taken_as_resolved": "0.65 eV"}}, "failed": {"barrier for electrons": "an error in a change of 1.63 eV, against a bar of 0.50 and 1.60 for predicting no change"}}, "known_limit": "Against 12 measured cases on GaN and SiC, ten of this method's conduction edges were within about 0.8 eV, as often high as low. MgO's was about 3 eV too low, and that of an oxide of Al and Ti 1.5 eV too high. So a change in the barrier for electrons between insulators was no better than predicting none. Where our DFT code holds a lanthanide's 4f shell in the core, it uses pslibrary's PAW files with an added f projector. That projector was set by agreement with VASP, so a repeat in VASP isn't wholly independent.", "caveats": ["The learned potential treated Tm as Lu. DFT has Tm with its 4f shell in the core, so the edges leave out any 4f levels.", "By our own rule, a cell is partly crystallised if its cations' strongest Bragg peak is over half a perfect crystal's. Glassy ones have 0.15 to 0.4 of it, and some lie between.", "The hybrid's gaps of these glasses can miss those of real films by about 2 eV either way. Silica's is 9.9 eV against a measured 8.9 (Afanas'ev and Stesmans, 2000), and MgO's barriers on GaN are 2.3 eV for holes and 0.1 for electrons, against a measured 1.2 and 2.8 (Supardan and colleagues, 2019)."], "quench_ps": 13.8, "partly_crystallised": false, "strongest_bragg_peak_of_the_cations": 0.257, "barriers_ev": {"electrons": 1.616, "holes": 0.683}, "r2scan_gap_at_one_k_point_ev": 2.303, "largest_force_left_ev_angstrom": 0.058, "structure_from_learned_potential": {"lattice_angstrom": [[9.567, 5.524, 0.0], [-9.567, 5.524, 0.0], [0.0, 0.0, 45.943]], "sites_fractional": [["Ga", 0.9967, 0.4958, 0.6092], ["Ga", 0.1657, 0.8342, 0.6073], ["Ga", 0.9945, 0.9972, 0.6113], ["Ga", 0.1668, 0.332, 0.6128], ["Ga", 0.3373, 0.6649, 0.6087], ["Ga", 0.3304, 0.1658, 0.6107], ["Ga", 0.4968, 0.4986, 0.6152], ["Ga", 0.6612, 0.8308, 0.6125], ["Ga", 0.4976, 0.999, 0.6103], ["Ga", 0.6608, 0.3292, 0.6126], ["Ga", 0.8314, 0.6636, 0.601], ["Ga", 0.8309, 0.1664, 0.6114], ["N", 0.1662, 0.6645, 0.5964], ["N", 0.3329, 0.0015, 0.5959], ["N", 0.1622, 0.1626, 0.5973], ["N", 0.3333, 0.4956, 0.5971], ["N", 0.5006, 0.834, 0.5961], ["N", 0.4974, 0.3348, 0.5981], ["N", 0.6627, 0.664, 0.5981], ["N", 0.828, 0.9965, 0.5976], ["N", 0.6657, 0.1673, 0.5968], ["N", 0.8285, 0.4946, 0.5962], ["N", 0.9968, 0.833, 0.5952], ["N", 1.0, 0.3306, 0.5971], ["Ga", 0.167, 0.666, 0.5537], ["Ga", 0.3347, 0.0015, 0.5537], ["Ga", 0.1664, 0.1667, 0.5546], ["Ga", 0.3331, 0.4982, 0.5546], ["Ga", 0.5005, 0.8341, 0.5539], ["Ga", 0.4999, 0.3341, 0.5551], ["Ga", 0.6626, 0.6662, 0.5538], ["Ga", 0.8325, 0.9997, 0.5548], ["Ga", 0.6669, 0.1669, 0.5545], ["Ga", 0.8323, 0.4964, 0.553], ["Ga", 0.0015, 0.8359, 0.5525], ["Ga", 0.0005, 0.332, 0.5545], ["N", 0.0, 0.5, 0.5402], ["N", 0.1667, 0.8333, 0.5402], ["N", 0.0, 0.0, 0.5402], ["N", 0.1667, 0.3333, 0.5402], ["N", 0.3333, 0.6667, 0.5402], ["N", 0.3333, 0.1667, 0.5402], ["N", 0.5, 0.5, 0.5402], ["N", 0.6667, 0.8333, 0.5402], ["N", 0.5, 0.0, 0.5402], ["N", 0.6667, 0.3333, 0.5402], ["N", 0.8333, 0.6667, 0.5402], ["N", 0.8333, 0.1667, 0.5402], ["Ga", 0.0, 0.5, 0.4976], ["Ga", 0.1667, 0.8333, 0.4976], ["Ga", 0.0, 0.0, 0.4976], ["Ga", 0.1667, 0.3333, 0.4976], ["Ga", 0.3333, 0.6667, 0.4976], ["Ga", 0.3333, 0.1667, 0.4976], ["Ga", 0.5, 0.5, 0.4976], ["Ga", 0.6667, 0.8333, 0.4976], ["Ga", 0.5, 0.0, 0.4976], ["Ga", 0.6667, 0.3333, 0.4976], ["Ga", 0.8333, 0.6667, 0.4976], ["Ga", 0.8333, 0.1667, 0.4976], ["N", 0.1667, 0.6667, 0.4837], ["N", 0.3333, 1.0, 0.4837], ["N", 0.1667, 0.1667, 0.4837], ["N", 0.3333, 0.5, 0.4837], ["N", 0.5, 0.8333, 0.4837], ["N", 0.5, 0.3333, 0.4837], ["N", 0.6667, 0.6667, 0.4837], ["N", 0.8333, 1.0, 0.4837], ["N", 0.6667, 0.1667, 0.4837], ["N", 0.8333, 0.5, 0.4837], ["N", 0.0, 0.8333, 0.4837], ["N", 1.0, 0.3333, 0.4837], ["Ga", 0.1667, 0.6667, 0.4411], ["Ga", 0.3333, 1.0, 0.4411], ["Ga", 0.1667, 0.1667, 0.4411], ["Ga", 0.3333, 0.5, 0.4411], ["Ga", 0.5, 0.8333, 0.4411], ["Ga", 0.5, 0.3333, 0.4411], ["Ga", 0.6667, 0.6667, 0.4411], ["Ga", 0.8333, 1.0, 0.4411], ["Ga", 0.6667, 0.1667, 0.4411], ["Ga", 0.8333, 0.5, 0.4411], ["Ga", 0.0, 0.8333, 0.4411], ["Ga", 1.0, 0.3333, 0.4411], ["N", 0.0, 0.5, 0.4272], ["N", 0.1667, 0.8333, 0.4272], ["N", 0.0, 0.0, 0.4272], ["N", 0.1667, 0.3333, 0.4272], ["N", 0.3333, 0.6667, 0.4272], ["N", 0.3333, 0.1667, 0.4272], ["N", 0.5, 0.5, 0.4272], ["N", 0.6667, 0.8333, 0.4272], ["N", 0.5, 0.0, 0.4272], ["N", 0.6667, 0.3333, 0.4272], ["N", 0.8333, 0.6667, 0.4272], ["N", 0.8333, 0.1667, 0.4272], ["Ga", 0.0, 0.5, 0.3846], ["Ga", 0.1667, 0.8333, 0.3846], ["Ga", 0.0, 0.0, 0.3846], ["Ga", 0.1667, 0.3333, 0.3846], ["Ga", 0.3333, 0.6667, 0.3846], ["Ga", 0.3333, 0.1667, 0.3846], ["Ga", 0.5, 0.5, 0.3846], ["Ga", 0.6667, 0.8333, 0.3846], ["Ga", 0.5, 0.0, 0.3846], ["Ga", 0.6667, 0.3333, 0.3846], ["Ga", 0.8333, 0.6667, 0.3846], ["Ga", 0.8333, 0.1667, 0.3846], ["N", 0.1667, 0.6667, 0.3707], ["N", 0.3333, 1.0, 0.3707], ["N", 0.1667, 0.1667, 0.3707], ["N", 0.3333, 0.5, 0.3707], ["N", 0.5, 0.8333, 0.3707], ["N", 0.5, 0.3333, 0.3707], ["N", 0.6667, 0.6667, 0.3707], ["N", 0.8333, 1.0, 0.3707], ["N", 0.6667, 0.1667, 0.3707], ["N", 0.8333, 0.5, 0.3707], ["N", 0.0, 0.8333, 0.3707], ["N", 1.0, 0.3333, 0.3707], ["H", 0.3333, 1.0, 0.3485], ["H", 0.1667, 0.1667, 0.3485], ["H", 0.3333, 0.5, 0.3485], ["H", 0.5, 0.8333, 0.3485], ["H", 0.6667, 0.6667, 0.3485], ["H", 0.6667, 0.1667, 0.3485], ["H", 0.8333, 0.5, 0.3485], ["H", 0.0, 0.8333, 0.3485], ["H", 1.0, 0.3333, 0.3485], ["Ga", 0.0032, 0.5021, 0.0004], ["Ga", 0.1687, 0.8348, 0.9989], ["Ga", 0.0001, 0.0004, 0.9984], ["Ga", 0.168, 0.3311, 0.9994], ["Ga", 0.3346, 0.6689, 0.9996], ["Ga", 0.3319, 0.1654, 0.9989], ["Ga", 0.5013, 0.5034, 0.0109], ["Ga", 0.6683, 0.8397, 0.0029], ["Ga", 0.501, 0.9995, 0.0001], ["Ga", 0.6695, 0.3342, 0.9989], ["Ga", 0.8332, 0.6688, 0.9993], ["Ga", 0.8385, 0.1695, 0.0006], ["N", 0.1684, 0.6683, 0.014], ["N", 0.3354, 0.0025, 0.0136], ["N", 0.1672, 0.1652, 0.0137], ["N", 0.332, 0.5003, 0.0145], ["N", 0.4984, 0.8335, 0.015], ["N", 0.5008, 0.3336, 0.0135], ["N", 0.6694, 0.6705, 0.0153], ["N", 0.8382, 0.004, 0.0149], ["N", 0.668, 0.1684, 0.0136], ["N", 0.8341, 0.5018, 0.0132], ["N", 0.0004, 0.8335, 0.013], ["N", 0.0053, 0.3374, 0.0143], ["Ga", 0.1666, 0.6672, 0.0564], ["Ga", 0.3333, 0.9997, 0.0562], ["Ga", 0.1663, 0.1659, 0.0561], ["Ga", 0.3298, 0.5, 0.0577], ["Ga", 0.4992, 0.8335, 0.057], ["Ga", 0.5, 0.3298, 0.0574], ["Ga", 0.6702, 0.6698, 0.0583], ["Ga", 0.8354, 0.0016, 0.0569], ["Ga", 0.6669, 0.1664, 0.0563], ["Ga", 0.8337, 0.5003, 0.0561], ["Ga", 0.0008, 0.834, 0.0559], ["Ga", 0.0006, 0.334, 0.0565], ["N", 0.0, 0.5, 0.0705], ["N", 0.1667, 0.8333, 0.0705], ["N", 0.0, 0.0, 0.0705], ["N", 0.1667, 0.3333, 0.0705], ["N", 0.3333, 0.6667, 0.0705], ["N", 0.3333, 0.1667, 0.0705], ["N", 0.5, 0.5, 0.0705], ["N", 0.6667, 0.8333, 0.0705], ["N", 0.5, 0.0, 0.0705], ["N", 0.6667, 0.3333, 0.0705], ["N", 0.8333, 0.6667, 0.0705], ["N", 0.8333, 0.1667, 0.0705], ["Ga", 0.0, 0.5, 0.1131], ["Ga", 0.1667, 0.8333, 0.1131], ["Ga", 0.0, 0.0, 0.1131], ["Ga", 0.1667, 0.3333, 0.1131], ["Ga", 0.3333, 0.6667, 0.1131], ["Ga", 0.3333, 0.1667, 0.1131], ["Ga", 0.5, 0.5, 0.1131], ["Ga", 0.6667, 0.8333, 0.1131], ["Ga", 0.5, 0.0, 0.1131], ["Ga", 0.6667, 0.3333, 0.1131], ["Ga", 0.8333, 0.6667, 0.1131], ["Ga", 0.8333, 0.1667, 0.1131], ["N", 0.1667, 0.6667, 0.127], ["N", 0.3333, 1.0, 0.127], ["N", 0.1667, 0.1667, 0.127], ["N", 0.3333, 0.5, 0.127], ["N", 0.5, 0.8333, 0.127], ["N", 0.5, 0.3333, 0.127], ["N", 0.6667, 0.6667, 0.127], ["N", 0.8333, 1.0, 0.127], ["N", 0.6667, 0.1667, 0.127], ["N", 0.8333, 0.5, 0.127], ["N", 0.0, 0.8333, 0.127], ["N", 1.0, 0.3333, 0.127], ["Ga", 0.1667, 0.6667, 0.1696], ["Ga", 0.3333, 1.0, 0.1696], ["Ga", 0.1667, 0.1667, 0.1696], ["Ga", 0.3333, 0.5, 0.1696], ["Ga", 0.5, 0.8333, 0.1696], ["Ga", 0.5, 0.3333, 0.1696], ["Ga", 0.6667, 0.6667, 0.1696], ["Ga", 0.8333, 1.0, 0.1696], ["Ga", 0.6667, 0.1667, 0.1696], ["Ga", 0.8333, 0.5, 0.1696], ["Ga", 0.0, 0.8333, 0.1696], ["Ga", 1.0, 0.3333, 0.1696], ["N", 0.0, 0.5, 0.1835], ["N", 0.1667, 0.8333, 0.1835], ["N", 0.0, 0.0, 0.1835], ["N", 0.1667, 0.3333, 0.1835], ["N", 0.3333, 0.6667, 0.1835], ["N", 0.3333, 0.1667, 0.1835], ["N", 0.5, 0.5, 0.1835], ["N", 0.6667, 0.8333, 0.1835], ["N", 0.5, 0.0, 0.1835], ["N", 0.6667, 0.3333, 0.1835], ["N", 0.8333, 0.6667, 0.1835], ["N", 0.8333, 0.1667, 0.1835], ["Ga", 0.0, 0.5, 0.2261], ["Ga", 0.1667, 0.8333, 0.2261], ["Ga", 0.0, 0.0, 0.2261], ["Ga", 0.1667, 0.3333, 0.2261], ["Ga", 0.3333, 0.6667, 0.2261], ["Ga", 0.3333, 0.1667, 0.2261], ["Ga", 0.5, 0.5, 0.2261], ["Ga", 0.6667, 0.8333, 0.2261], ["Ga", 0.5, 0.0, 0.2261], ["Ga", 0.6667, 0.3333, 0.2261], ["Ga", 0.8333, 0.6667, 0.2261], ["Ga", 0.8333, 0.1667, 0.2261], ["N", 0.1667, 0.6667, 0.2401], ["N", 0.3333, 1.0, 0.2401], ["N", 0.1667, 0.1667, 0.2401], ["N", 0.3333, 0.5, 0.2401], ["N", 0.5, 0.8333, 0.2401], ["N", 0.5, 0.3333, 0.2401], ["N", 0.6667, 0.6667, 0.2401], ["N", 0.8333, 1.0, 0.2401], ["N", 0.6667, 0.1667, 0.2401], ["N", 0.8333, 0.5, 0.2401], ["N", 0.0, 0.8333, 0.2401], ["N", 1.0, 0.3333, 0.2401], ["H", 0.3333, 1.0, 0.2623], ["H", 0.1667, 0.1667, 0.2623], ["H", 0.3333, 0.5, 0.2623], ["H", 0.5, 0.8333, 0.2623], ["H", 0.6667, 0.6667, 0.2623], ["H", 0.6667, 0.1667, 0.2623], ["H", 0.8333, 0.5, 0.2623], ["H", 0.0, 0.8333, 0.2623], ["H", 1.0, 0.3333, 0.2623], ["O", 0.3401, 0.7063, 0.7642], ["O", 0.2898, 0.2828, 0.8404], ["La", 0.4182, 0.2207, 0.8078], ["Tm", 0.1736, 0.6696, 0.6641], ["O", 0.1335, 0.8058, 0.7613], ["La", 0.9991, 0.4839, 0.867], ["O", 0.5786, 0.6644, 0.9169], ["Tm", 0.2865, 0.423, 0.8726], ["O", 0.808, 0.6834, 0.8381], ["O", 0.3383, 0.3327, 0.9077], ["O", 0.79, 0.2257, 0.8594], ["Tm", 0.9403, 0.6564, 0.7403], ["O", 0.616, 0.7867, 0.7862], ["O", 0.3288, 0.1612, 0.6516], ["O", 0.4103, 0.0113, 0.7633], ["O", 0.0075, 0.5093, 0.9595], ["O", 0.832, 0.1651, 0.6515], ["O", 0.1882, 0.1274, 0.7897], ["O", 0.6763, 0.4827, 0.9013], ["Tm", 0.7346, 0.5025, 0.8069], ["O", 0.3703, 0.7373, 0.8199], ["O", 0.339, 0.1758, 0.9585], ["O", 0.1881, 0.8375, 0.9595], ["O", 0.8377, 0.8549, 0.8881], ["O", 0.854, 0.1918, 0.9613], ["La", 0.8376, 0.377, 0.6861], ["O", 0.5988, 0.3574, 0.84], ["La", 0.0402, 0.8394, 0.873], ["Tm", 0.0231, 0.3401, 0.9343], ["Tm", 0.6607, 0.6401, 0.8744], ["O", 0.1129, 0.3908, 0.8466], ["O", 0.1775, 0.3245, 0.9597], ["O", 0.0025, 0.6605, 0.905], ["La", 0.1374, 0.6362, 0.7965], ["O", 0.4975, 0.5109, 0.6556], ["O", 0.4965, 0.2876, 0.717], ["O", 0.3422, 0.6651, 0.6485], ["Tm", 0.4583, 0.6627, 0.6866], ["Tm", 0.7137, 0.9012, 0.7388], ["O", 0.6732, 0.8507, 0.9638], ["O", 0.8213, 0.9771, 0.6991], ["Tm", 0.3194, 0.8323, 0.7308], ["Tm", 0.6811, 0.1542, 0.9353], ["O", 0.4727, 0.5897, 0.8516], ["La", 0.7748, 0.2138, 0.8095], ["La", 0.5006, 0.4337, 0.9388], ["O", 0.1738, 0.3184, 0.6526], ["O", 0.1666, 0.5061, 0.9035], ["Tm", 0.5141, 0.8087, 0.9335], ["Tm", 0.495, 0.8987, 0.7878], ["Tm", 0.8492, 0.0752, 0.8763], ["Tm", 0.1598, 0.1517, 0.9303], ["Tm", 0.4278, 0.5852, 0.8026], ["Tm", 0.3432, 0.0074, 0.9323], ["Tm", 0.6547, 0.2977, 0.878], ["Tm", 0.6584, 0.9928, 0.6751], ["La", 0.8389, 0.8568, 0.8014], ["O", 0.3159, 0.9875, 0.7029], ["Tm", 0.1215, 0.2477, 0.8152], ["O", 0.9899, 0.5045, 0.649], ["La", 0.1667, 0.4504, 0.7373], ["O", 0.6595, 0.1578, 0.7022], ["O", 0.0203, 0.1901, 0.9034], ["O", 0.6818, 0.9888, 0.9082], ["O", 0.7751, 0.5376, 0.7098], ["O", 0.5311, 0.0382, 0.8245], ["O", 0.6448, 0.8114, 0.6529], ["O", 0.9052, 0.4678, 0.8184], ["O", 0.3396, 0.6635, 0.9599], ["O", 0.5074, 0.9954, 0.9597], ["O", 0.664, 0.3415, 0.9586], ["La", 0.8016, 0.7484, 0.6799], ["O", 0.1614, 0.7475, 0.8493], ["O", 0.5187, 0.142, 0.9049], ["O", 0.5202, 0.8601, 0.7109], ["O", 0.2337, 0.6453, 0.7048], ["O", 0.8028, 0.6623, 0.9592], ["O", 0.9937, 0.9933, 0.9582], ["O", 0.9069, 0.0742, 0.8291], ["O", 0.3531, 0.8321, 0.9095], ["O", 0.1622, 0.1516, 0.7022], ["O", 0.9827, 0.9752, 0.6512], ["Tm", 0.5866, 0.1735, 0.7443], ["O", 0.7934, 0.641, 0.7707], ["Tm", 0.3388, 0.3309, 0.6799], ["Tm", 0.4909, 0.1544, 0.6773], ["O", 0.381, 0.4784, 0.7143], ["O", 0.6859, 0.0586, 0.7657], ["O", 0.4994, 0.0021, 0.65], ["O", 0.655, 0.3268, 0.6523], ["Tm", 0.8125, 0.8372, 0.9358], ["La", 0.4025, 0.8617, 0.8594], ["La", 0.148, 0.0202, 0.7459], ["O", 0.9918, 0.3136, 0.7061], ["O", 0.6445, 0.698, 0.7163], ["O", 0.1832, 0.0013, 0.9046], ["O", 0.6539, 0.3037, 0.7812], ["O", 0.1503, 0.8293, 0.6468], ["Tm", 0.18, 0.6728, 0.9329], ["O", 0.0084, 0.8218, 0.7059], ["Tm", 0.1545, 0.978, 0.6755], ["O", 0.5092, 0.4551, 0.7848], ["Tm", 0.9945, 0.1625, 0.6788], ["Tm", 0.5843, 0.4972, 0.7372], ["Tm", 0.8394, 0.517, 0.9343], ["O", 0.8386, 0.3453, 0.9107], ["O", 0.9127, 0.947, 0.7578], ["O", 0.007, 0.516, 0.7541], ["O", 0.2086, 0.4368, 0.7893]]}, "structure_after_r2scan": {"lattice_angstrom": [[9.567, 5.524, 0.0], [-9.567, 5.524, 0.0], [0.0, 0.0, 45.943]], "sites_fractional": [["Ga", 0.0008, 0.501, 0.6099], ["Ga", 0.1707, 0.8364, 0.606], ["Ga", 0.996, 0.9983, 0.6113], ["Ga", 0.1691, 0.3335, 0.6132], ["Ga", 0.3348, 0.6669, 0.6107], ["Ga", 0.3325, 0.1672, 0.6108], ["Ga", 0.4979, 0.5007, 0.6154], ["Ga", 0.662, 0.8322, 0.6125], ["Ga", 0.4995, 0.0005, 0.6102], ["Ga", 0.6625, 0.3304, 0.6123], ["Ga", 0.8335, 0.6647, 0.6015], ["Ga", 0.8334, 0.1692, 0.6116], ["N", 0.1676, 0.6658, 0.5955], ["N", 0.3373, 0.0057, 0.5952], ["N", 0.164, 0.1643, 0.5972], ["N", 0.3348, 0.4995, 0.5977], ["N", 0.4999, 0.8333, 0.5965], ["N", 0.499, 0.337, 0.598], ["N", 0.6649, 0.6657, 0.598], ["N", 0.8295, 0.9984, 0.5976], ["N", 0.6681, 0.1687, 0.5965], ["N", 0.8306, 0.4959, 0.5961], ["N", 0.9991, 0.834, 0.5952], ["N", 0.0026, 0.3343, 0.5976], ["Ga", 0.1674, 0.6657, 0.5537], ["Ga", 0.3356, 0.0025, 0.5536], ["Ga", 0.1667, 0.167, 0.5549], ["Ga", 0.3332, 0.4992, 0.5553], ["Ga", 0.4998, 0.8336, 0.5545], ["Ga", 0.4999, 0.3344, 0.5554], ["Ga", 0.6628, 0.6662, 0.5542], ["Ga", 0.8324, 1.0, 0.555], ["Ga", 0.6671, 0.1669, 0.5546], ["Ga", 0.8327, 0.4965, 0.5533], ["Ga", 0.0015, 0.8359, 0.5527], ["Ga", 0.0009, 0.3327, 0.555], ["N", 0.0, 0.5, 0.5402], ["N", 0.1667, 0.8333, 0.5402], ["N", 0.0, 0.0, 0.5402], ["N", 0.1667, 0.3333, 0.5402], ["N", 0.3333, 0.6667, 0.5402], ["N", 0.3333, 0.1667, 0.5402], ["N", 0.5, 0.5, 0.5402], ["N", 0.6667, 0.8333, 0.5402], ["N", 0.5, 0.0, 0.5402], ["N", 0.6667, 0.3333, 0.5402], ["N", 0.8333, 0.6667, 0.5402], ["N", 0.8333, 0.1667, 0.5402], ["Ga", 0.0, 0.5, 0.4976], ["Ga", 0.1667, 0.8333, 0.4976], ["Ga", 0.0, 0.0, 0.4976], ["Ga", 0.1667, 0.3333, 0.4976], ["Ga", 0.3333, 0.6667, 0.4976], ["Ga", 0.3333, 0.1667, 0.4976], ["Ga", 0.5, 0.5, 0.4976], ["Ga", 0.6667, 0.8333, 0.4976], ["Ga", 0.5, 0.0, 0.4976], ["Ga", 0.6667, 0.3333, 0.4976], ["Ga", 0.8333, 0.6667, 0.4976], ["Ga", 0.8333, 0.1667, 0.4976], ["N", 0.1667, 0.6667, 0.4837], ["N", 0.3333, 1.0, 0.4837], ["N", 0.1667, 0.1667, 0.4837], ["N", 0.3333, 0.5, 0.4837], ["N", 0.5, 0.8333, 0.4837], ["N", 0.5, 0.3333, 0.4837], ["N", 0.6667, 0.6667, 0.4837], ["N", 0.8333, 1.0, 0.4837], ["N", 0.6667, 0.1667, 0.4837], ["N", 0.8333, 0.5, 0.4837], ["N", 0.0, 0.8333, 0.4837], ["N", 1.0, 0.3333, 0.4837], ["Ga", 0.1667, 0.6667, 0.4411], ["Ga", 0.3333, 1.0, 0.4411], ["Ga", 0.1667, 0.1667, 0.4411], ["Ga", 0.3333, 0.5, 0.4411], ["Ga", 0.5, 0.8333, 0.4411], ["Ga", 0.5, 0.3333, 0.4411], ["Ga", 0.6667, 0.6667, 0.4411], ["Ga", 0.8333, 1.0, 0.4411], ["Ga", 0.6667, 0.1667, 0.4411], ["Ga", 0.8333, 0.5, 0.4411], ["Ga", 0.0, 0.8333, 0.4411], ["Ga", 1.0, 0.3333, 0.4411], ["N", 0.0, 0.5, 0.4272], ["N", 0.1667, 0.8333, 0.4272], ["N", 0.0, 0.0, 0.4272], ["N", 0.1667, 0.3333, 0.4272], ["N", 0.3333, 0.6667, 0.4272], ["N", 0.3333, 0.1667, 0.4272], ["N", 0.5, 0.5, 0.4272], ["N", 0.6667, 0.8333, 0.4272], ["N", 0.5, 0.0, 0.4272], ["N", 0.6667, 0.3333, 0.4272], ["N", 0.8333, 0.6667, 0.4272], ["N", 0.8333, 0.1667, 0.4272], ["Ga", 0.0, 0.5, 0.3846], ["Ga", 0.1667, 0.8333, 0.3846], ["Ga", 0.0, 0.0, 0.3846], ["Ga", 0.1667, 0.3333, 0.3846], ["Ga", 0.3333, 0.6667, 0.3846], ["Ga", 0.3333, 0.1667, 0.3846], ["Ga", 0.5, 0.5, 0.3846], ["Ga", 0.6667, 0.8333, 0.3846], ["Ga", 0.5, 0.0, 0.3846], ["Ga", 0.6667, 0.3333, 0.3846], ["Ga", 0.8333, 0.6667, 0.3846], ["Ga", 0.8333, 0.1667, 0.3846], ["N", 0.1667, 0.6667, 0.3707], ["N", 0.3333, 1.0, 0.3707], ["N", 0.1667, 0.1667, 0.3707], ["N", 0.3333, 0.5, 0.3707], ["N", 0.5, 0.8333, 0.3707], ["N", 0.5, 0.3333, 0.3707], ["N", 0.6667, 0.6667, 0.3707], ["N", 0.8333, 1.0, 0.3707], ["N", 0.6667, 0.1667, 0.3707], ["N", 0.8333, 0.5, 0.3707], ["N", 0.0, 0.8333, 0.3707], ["N", 1.0, 0.3333, 0.3707], ["H", 0.3333, 1.0, 0.3485], ["H", 0.1667, 0.1667, 0.3485], ["H", 0.3333, 0.5, 0.3485], ["H", 0.5, 0.8333, 0.3485], ["H", 0.6667, 0.6667, 0.3485], ["H", 0.6667, 0.1667, 0.3485], ["H", 0.8333, 0.5, 0.3485], ["H", 0.0, 0.8333, 0.3485], ["H", 1.0, 0.3333, 0.3485], ["Ga", 0.0017, 0.4997, 0.0002], ["Ga", 0.1671, 0.8325, 0.9989], ["Ga", 0.9981, 0.9976, 0.9979], ["Ga", 0.1657, 0.3281, 0.9991], ["Ga", 0.3335, 0.667, 0.9991], ["Ga", 0.3298, 0.1633, 0.9987], ["Ga", 0.5003, 0.5022, 0.0107], ["Ga", 0.6664, 0.8376, 0.0021], ["Ga", 0.4995, 0.997, 0.9998], ["Ga", 0.6673, 0.3308, 0.9987], ["Ga", 0.8317, 0.6664, 0.9992], ["Ga", 0.8363, 0.1671, 0.0004], ["N", 0.1673, 0.6662, 0.014], ["N", 0.3342, 0.0007, 0.0136], ["N", 0.1651, 0.1624, 0.0137], ["N", 0.3304, 0.4982, 0.0143], ["N", 0.4973, 0.8316, 0.0149], ["N", 0.4994, 0.3321, 0.0135], ["N", 0.6685, 0.6694, 0.0152], ["N", 0.8362, 0.0013, 0.0146], ["N", 0.6664, 0.1658, 0.0138], ["N", 0.8325, 0.4995, 0.0132], ["N", 0.9988, 0.8313, 0.013], ["N", 0.0034, 0.3348, 0.0142], ["Ga", 0.1666, 0.6671, 0.0561], ["Ga", 0.3333, 0.9996, 0.0559], ["Ga", 0.1659, 0.1655, 0.0559], ["Ga", 0.3294, 0.4998, 0.0573], ["Ga", 0.4991, 0.8334, 0.0567], ["Ga", 0.4998, 0.3297, 0.0571], ["Ga", 0.6701, 0.6699, 0.0579], ["Ga", 0.8351, 0.0013, 0.0565], ["Ga", 0.6667, 0.166, 0.0561], ["Ga", 0.8336, 0.5001, 0.0559], ["Ga", 0.0006, 0.8339, 0.0556], ["Ga", 0.0003, 0.3336, 0.0563], ["N", 0.0, 0.5, 0.0705], ["N", 0.1667, 0.8333, 0.0705], ["N", 0.0, 0.0, 0.0705], ["N", 0.1667, 0.3333, 0.0705], ["N", 0.3333, 0.6667, 0.0705], ["N", 0.3333, 0.1667, 0.0705], ["N", 0.5, 0.5, 0.0705], ["N", 0.6667, 0.8333, 0.0705], ["N", 0.5, 0.0, 0.0705], ["N", 0.6667, 0.3333, 0.0705], ["N", 0.8333, 0.6667, 0.0705], ["N", 0.8333, 0.1667, 0.0705], ["Ga", 0.0, 0.5, 0.1131], ["Ga", 0.1667, 0.8333, 0.1131], ["Ga", 0.0, 0.0, 0.1131], ["Ga", 0.1667, 0.3333, 0.1131], ["Ga", 0.3333, 0.6667, 0.1131], ["Ga", 0.3333, 0.1667, 0.1131], ["Ga", 0.5, 0.5, 0.1131], ["Ga", 0.6667, 0.8333, 0.1131], ["Ga", 0.5, 0.0, 0.1131], ["Ga", 0.6667, 0.3333, 0.1131], ["Ga", 0.8333, 0.6667, 0.1131], ["Ga", 0.8333, 0.1667, 0.1131], ["N", 0.1667, 0.6667, 0.127], ["N", 0.3333, 1.0, 0.127], ["N", 0.1667, 0.1667, 0.127], ["N", 0.3333, 0.5, 0.127], ["N", 0.5, 0.8333, 0.127], ["N", 0.5, 0.3333, 0.127], ["N", 0.6667, 0.6667, 0.127], ["N", 0.8333, 1.0, 0.127], ["N", 0.6667, 0.1667, 0.127], ["N", 0.8333, 0.5, 0.127], ["N", 0.0, 0.8333, 0.127], ["N", 1.0, 0.3333, 0.127], ["Ga", 0.1667, 0.6667, 0.1696], ["Ga", 0.3333, 1.0, 0.1696], ["Ga", 0.1667, 0.1667, 0.1696], ["Ga", 0.3333, 0.5, 0.1696], ["Ga", 0.5, 0.8333, 0.1696], ["Ga", 0.5, 0.3333, 0.1696], ["Ga", 0.6667, 0.6667, 0.1696], ["Ga", 0.8333, 1.0, 0.1696], ["Ga", 0.6667, 0.1667, 0.1696], ["Ga", 0.8333, 0.5, 0.1696], ["Ga", 0.0, 0.8333, 0.1696], ["Ga", 1.0, 0.3333, 0.1696], ["N", 0.0, 0.5, 0.1835], ["N", 0.1667, 0.8333, 0.1835], ["N", 0.0, 0.0, 0.1835], ["N", 0.1667, 0.3333, 0.1835], ["N", 0.3333, 0.6667, 0.1835], ["N", 0.3333, 0.1667, 0.1835], ["N", 0.5, 0.5, 0.1835], ["N", 0.6667, 0.8333, 0.1835], ["N", 0.5, 0.0, 0.1835], ["N", 0.6667, 0.3333, 0.1835], ["N", 0.8333, 0.6667, 0.1835], ["N", 0.8333, 0.1667, 0.1835], ["Ga", 0.0, 0.5, 0.2261], ["Ga", 0.1667, 0.8333, 0.2261], ["Ga", 0.0, 0.0, 0.2261], ["Ga", 0.1667, 0.3333, 0.2261], ["Ga", 0.3333, 0.6667, 0.2261], ["Ga", 0.3333, 0.1667, 0.2261], ["Ga", 0.5, 0.5, 0.2261], ["Ga", 0.6667, 0.8333, 0.2261], ["Ga", 0.5, 0.0, 0.2261], ["Ga", 0.6667, 0.3333, 0.2261], ["Ga", 0.8333, 0.6667, 0.2261], ["Ga", 0.8333, 0.1667, 0.2261], ["N", 0.1667, 0.6667, 0.2401], ["N", 0.3333, 1.0, 0.2401], ["N", 0.1667, 0.1667, 0.2401], ["N", 0.3333, 0.5, 0.2401], ["N", 0.5, 0.8333, 0.2401], ["N", 0.5, 0.3333, 0.2401], ["N", 0.6667, 0.6667, 0.2401], ["N", 0.8333, 1.0, 0.2401], ["N", 0.6667, 0.1667, 0.2401], ["N", 0.8333, 0.5, 0.2401], ["N", 0.0, 0.8333, 0.2401], ["N", 1.0, 0.3333, 0.2401], ["H", 0.3333, 1.0, 0.2623], ["H", 0.1667, 0.1667, 0.2623], ["H", 0.3333, 0.5, 0.2623], ["H", 0.5, 0.8333, 0.2623], ["H", 0.6667, 0.6667, 0.2623], ["H", 0.6667, 0.1667, 0.2623], ["H", 0.8333, 0.5, 0.2623], ["H", 0.0, 0.8333, 0.2623], ["H", 1.0, 0.3333, 0.2623], ["O", 0.3612, 0.7294, 0.7686], ["O", 0.282, 0.2726, 0.8429], ["La", 0.4319, 0.2408, 0.8101], ["Tm", 0.1666, 0.6876, 0.6694], ["O", 0.1445, 0.814, 0.7603], ["La", 0.9977, 0.4828, 0.8672], ["O", 0.5756, 0.6549, 0.915], ["Tm", 0.2887, 0.428, 0.8729], ["O", 0.8196, 0.6987, 0.8374], ["O", 0.3326, 0.3285, 0.908], ["O", 0.7959, 0.229, 0.8581], ["Tm", 0.9498, 0.6601, 0.74], ["O", 0.6343, 0.81, 0.7867], ["O", 0.3338, 0.1651, 0.6515], ["O", 0.4205, 0.0265, 0.7639], ["O", 0.0036, 0.5025, 0.9597], ["O", 0.8391, 0.1711, 0.6516], ["O", 0.2139, 0.157, 0.7876], ["O", 0.6711, 0.47, 0.9023], ["Tm", 0.7445, 0.5195, 0.8063], ["O", 0.4007, 0.7696, 0.8249], ["O", 0.3338, 0.17, 0.9585], ["O", 0.1837, 0.8328, 0.9597], ["O", 0.8335, 0.8525, 0.8874], ["O", 0.8477, 0.1848, 0.9612], ["La", 0.8407, 0.3826, 0.6857], ["O", 0.6126, 0.4022, 0.8436], ["La", 0.0291, 0.833, 0.8731], ["Tm", 0.0177, 0.3326, 0.9339], ["Tm", 0.6558, 0.6174, 0.8713], ["O", 0.1219, 0.4041, 0.8455], ["O", 0.1709, 0.3167, 0.9597], ["O", 0.9968, 0.6524, 0.905], ["La", 0.1502, 0.6476, 0.7979], ["O", 0.4983, 0.5156, 0.6556], ["O", 0.4911, 0.2885, 0.7163], ["O", 0.3286, 0.6701, 0.6503], ["Tm", 0.4542, 0.6672, 0.6873], ["Tm", 0.7203, 0.9086, 0.7395], ["O", 0.6656, 0.8397, 0.963], ["O", 0.8268, 0.9771, 0.6987], ["Tm", 0.3344, 0.8412, 0.7327], ["Tm", 0.6765, 0.1459, 0.9345], ["O", 0.4726, 0.5808, 0.8499], ["La", 0.7955, 0.2358, 0.8081], ["La", 0.4975, 0.4299, 0.9383], ["O", 0.1784, 0.3176, 0.6526], ["O", 0.1617, 0.5001, 0.9039], ["Tm", 0.51, 0.7982, 0.9312], ["Tm", 0.5107, 0.9244, 0.7911], ["Tm", 0.8449, 0.0668, 0.8752], ["Tm", 0.1556, 0.1458, 0.9293], ["Tm", 0.4425, 0.6085, 0.8025], ["Tm", 0.3402, 0.0032, 0.9328], ["Tm", 0.6503, 0.2892, 0.8763], ["Tm", 0.6646, 0.9974, 0.6753], ["La", 0.8576, 0.8717, 0.8004], ["O", 0.3183, 0.9842, 0.7026], ["Tm", 0.1304, 0.2579, 0.8149], ["O", 0.9936, 0.5228, 0.6492], ["La", 0.172, 0.4531, 0.7383], ["O", 0.6651, 0.1644, 0.702], ["O", 0.012, 0.1808, 0.9033], ["O", 0.6765, 0.9826, 0.9072], ["O", 0.7708, 0.5295, 0.7121], ["O", 0.5314, 0.0793, 0.8266], ["O", 0.6441, 0.813, 0.6527], ["O", 0.9123, 0.4782, 0.8184], ["O", 0.3376, 0.6601, 0.9597], ["O", 0.5044, 0.9907, 0.9597], ["O", 0.6587, 0.3313, 0.9587], ["La", 0.8, 0.7512, 0.6804], ["O", 0.1567, 0.7598, 0.8462], ["O", 0.5115, 0.1282, 0.9027], ["O", 0.531, 0.8687, 0.7116], ["O", 0.2529, 0.6515, 0.7074], ["O", 0.7972, 0.6554, 0.9594], ["O", 0.989, 0.9863, 0.9579], ["O", 0.9165, 0.0844, 0.8279], ["O", 0.3479, 0.8262, 0.9096], ["O", 0.1659, 0.151, 0.7021], ["O", 0.9835, 0.9752, 0.651], ["Tm", 0.5965, 0.1886, 0.7446], ["O", 0.8067, 0.6563, 0.7704], ["Tm", 0.3464, 0.3349, 0.6811], ["Tm", 0.4932, 0.1548, 0.6775], ["O", 0.3864, 0.4833, 0.7151], ["O", 0.6975, 0.0771, 0.7659], ["O", 0.5084, 0.0076, 0.6495], ["O", 0.6586, 0.3283, 0.6518], ["Tm", 0.8079, 0.8296, 0.9349], ["La", 0.3944, 0.8978, 0.8609], ["La", 0.1756, 0.036, 0.7464], ["O", 0.9993, 0.3223, 0.7058], ["O", 0.6483, 0.7034, 0.7171], ["O", 0.184, 0.9977, 0.9041], ["O", 0.6626, 0.3193, 0.7819], ["O", 0.1765, 0.8486, 0.6448], ["Tm", 0.1746, 0.6672, 0.9328], ["O", 0.0207, 0.7847, 0.6983], ["Tm", 0.157, 0.9792, 0.6748], ["O", 0.5229, 0.4744, 0.7855], ["Tm", 0.0002, 0.1667, 0.6794], ["Tm", 0.5875, 0.503, 0.7376], ["Tm", 0.8329, 0.5076, 0.9343], ["O", 0.8323, 0.3364, 0.9103], ["O", 0.9302, 0.9544, 0.7557], ["O", 0.0165, 0.5221, 0.7555], ["O", 0.2214, 0.4545, 0.7898]]}, "definitions": "The barrier for holes is the channel's valence edge less the insulator's, and that for electrons is the insulator's conduction edge less the channel's. By our own rule, the glass's valence edge passes over one filled level for every 20 anions, which in oxides usually puts it 0.2 to 0.7 eV under the highest, and with nitrogen can put it further. Its conduction edge passes over up to as many empty levels that are spread over fewer than ten atoms.", "run_times": ["r²SCAN and HSE06 on the channel's crystal in our DFT code (4 atoms): 11 s on 16 vCPUs (Intel Xeon).", "melt, quench and vibrations of the glass with PET-MAD, 6 runs (100 atoms): 1,461 to 2,116 s each on 4 vCPUs (AMD EPYC).", "r²SCAN relaxation of the glass in our DFT code, 6 runs (100 atoms): 151 to 669 s each on 16 vCPUs (AMD EPYC, Intel Xeon).", "levels of the glass in our DFT code, once with HSE06 and twice with dielectric-dependent PBE0, 6 runs (100 atoms): 406 to 1,435 s each on 16 vCPUs (Intel Xeon).", "melt and quench of the insulator on the channel with PET-MAD, 10 runs (277 atoms): 900 to 4,886 s each on 16 vCPUs (AMD EPYC).", "r²SCAN relaxation of the stack in our DFT code, 10 runs (367 atoms): 491 to 1,973 s each on 16 vCPUs (AMD EPYC, Intel Xeon)."]}